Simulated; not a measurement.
{"formula": "Yb2Cu2In", "space_group": "P4/mbm", "property": "electric field gradients and quadrupole couplings", "method": {"name": "r²SCAN", "program": "dft", "known_error": "In our tests on 74 crystals, 83 quadrupole couplings of various elements lay typically 10% from the measured ones, and within 25% four times in five, though small ones can be far off."}, "notes": ["The gradients are for atoms at rest. Vzz is the tensor's principal value of largest size. A coupling is the size of eQVzz/h, for the isotope's tabulated quadrupole moment Q (Stone, IAEA, INDC(NDS)-0833, 2021).", "Spin–orbit coupling is left out, which can move the gradients at and beside Yb and In. In our tests it moved some heavy elements' by next to nothing, and Bi's in Bi₂Se₃ by over half.", "The remaining notes are on the crystal's structure and ground state.", "A real form can lie above another if it is made at high pressure or temperature. DFT can also misrank two forms, as r²SCAN puts rutile above anatase, and hcp Co above bcc.", "r²SCAN binds trivalent Yb too weakly, by about 0.6 eV for each Yb atom beyond its usual error, and divalent YbCl₂ by 0.4, in our tests against measurement. It also puts Yb's filled 4f levels too high, which narrows the gap of a compound of divalent Yb or closes it."], "caution": "Some of these results are doubtful; see the notes after them.", "structure": {"cell": {"a": 7.412, "c": 3.814}, "sites": [["Yb", "4g", 0.1795, 0.6795, 0], ["Cu", "4h", 0.384, 0.884, 0.5], ["In", "2b", 0, 0, 0.5]], "relaxed_in": "r²SCAN", "starting_structure": "a calculated one from the Materials Project"}, "values": {"sites": {"Yb": {"Vzz_1e21_V_per_m2": null}, "Cu": {"Vzz_1e21_V_per_m2": 5.0, "asymmetry": 0.0, "Vzz_axis": "along c", "isotope": "63Cu", "quadrupole_coupling_size_MHz": 26.6, "highest_NQR_line_MHz": 13.3}, "In": {"Vzz_1e21_V_per_m2": 8.32, "asymmetry": 0.0, "isotope": "115In", "quadrupole_coupling_size_MHz": 155, "highest_NQR_line_MHz": 25.9}}}, "ground_state": {"method": "r²SCAN", "program": "dft", "energy_above_hull_meV_per_atom": 19, "magnetic_order": "none"}, "notes_on_the_results": {"notes": ["In 10²¹ V/m², Vzz comes out as +5.43 (asymmetry 0.02) at Yb. That isn't given as a value, since the f shell may be partly filled, and this calculation can't be relied on for which of its orbitals are filled.", "By Löwdin's projections, Cu's d orbitals hold 9.73 electrons, and dxy + dx²−y² − (dxz + dyz)/2 − dz² is +0.01, with z along the axis of Vzz. These counts move charge from anions to cations, so they compare only between sites with like neighbours, and to about 0.03 electron. A positive imbalance makes Vzz more positive, but uneven p orbitals, which aren't counted, often outweigh it.", "At In, a coarser mesh of k-points may change the gradient by up to a quarter, or by 0.04 × 10²¹ V/m² where it is small.", "The remaining notes are on the crystal's structure and ground state.", "The crystal lies 19 meV per atom above another structure of this formula, one built by analogy in space group Cmmm.", "One compound that might be among its lowest competing phases, Yb₂₈In₁₁ (structure by analogy, space group Imm2, with 39 atoms in its primitive cell), went uncalculated, so the energy above the hull may be too low.", "Spin–orbit coupling takes the ground state's density of states at the Fermi level from 0.89 to 1.86 per eV per atom. So large a change may come from a sharp peak, and is then unreliable."]}, "run_times": {"this_property": ["r²SCAN single point with electric field gradients (10 atoms, 1,944 k-points): 57 s on 16 vCPUs (AMD EPYC).", "r²SCAN single point with electric field gradients (10 atoms, 882 k-points): 84 s on 4 vCPUs (AMD EPYC).", "r²SCAN single point (10 atoms, 448 k-points): 66 s on 4 vCPUs (AMD EPYC).", "Together these used 25 vCPU-minutes."]}}